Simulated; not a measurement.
{"material": "amorphous SiO₂/largely crystalline HfO₂ with an oxide layer of 50% Al and 50% Ga", "family": "dipole layers between amorphous silica and largely crystalline hafnia", "design": {"dopant": "Ga", "codopant": "Al", "share": 50}, "added_cations_1e14_per_cm2": {"Al": 3.63, "Ga": 3.63}, "method": "Learned potentials made this structure. NEP89 quenched the two films, and PET-MAD relaxed them, and then, with every mass set to 25 u, melted the middle of the stack at 5000 K, held it at 3200 K for 4.5 ps, cooled it to 1400 K in 9 ps and then to 100 K, and relaxed it. r²SCAN at 500 eV (PAW, Γ point, dipole correction) then relaxed it for up to 12 steps, towards 0.12 eV/Å. Atoms tagged 0 stayed where the potentials put them, and those tagged 2 moved as one body. The undoped stacks' and crystalline oxides' values were calculated beforehand in the DFT code, with the same PAW files. A threshold shift is the vacuum step of a blank, which is the same stack with a layer of HfO₂, less this stack's.", "check_against_measurements": "This method missed its check: for six elements, differences between mean shifts were 0.32 V off, where 0.25 was allowed and predicting no change gives 0.44. That supports a large change's direction, and not its size. The other quantities are unchecked. Measured with Al alone, in other stacks: +40 mV for each 10¹⁴/cm² (Suarez-Segovia et al., IEEE Electron Device Letters), and +0.12 V for 0.56 nm of its oxide (Zheng et al., IEEE Transactions on Electron Devices, 2022). No measured shift was compared for Ga.", "limits": "There is no silicon channel, gate metal or fixed charge, and the layer was put at the interface by hand. The potentials have no explicit long-range electrostatics. PET-MAD's energies favour large dipoles more than r²SCAN's do, so it probably exaggerates differences between layers. The slab's free faces can set its gap. The melt's height is fixed by an assumed volume for each oxide, which the added thickness mostly repeats.", "note": "This is one small glass. Its step scatters from glass to glass by 0.6 to 1.2 V, depending on the layer, so only the mean of many is a prediction. A state's shares are as the DFT code divides it among the atoms, and another division would give other shares.", "zero_of_the_shifts": "The blank only adds HfO₂ to HfO₂, which should shift nothing, yet its vacuum step lies 0.26 ± 0.05 V from that of the stack with no layer, for an unknown cause. So the zero of these shifts is unsure by about that much, and those from the blank were mostly more negative than the measured ones.", "threshold_shift_of_all_cells_V": {"mean": 0.173, "standard_error": 0.076, "cells": 128, "mean_from_the_stack_with_no_layer": 0.437}, "r2SCAN": {"vacuum_step_hafnia_less_silica_eV": -1.931, "slab_gap_eV": 3.768, "highest_filled_state_shares": {"Si": 0.03, "O": 0.95, "Hf": 0.01, "Al": 0.01, "Ga": 0.0}, "lowest_empty_state_shares": {"Si": 0.01, "O": 0.4, "Hf": 0.59, "Al": 0.0, "Ga": 0.0}, "threshold_shift_V": 0.405, "largest_force_left_eV_per_angstrom": 0.091, "dopants": {"Al": {"effective_coordination_number": 4.74, "oxygen_bond_angstrom": 1.855, "share_of_its_oxygens_on_Si": 0.48, "share_of_its_oxygens_on_Hf": 0.67}, "Ga": {"effective_coordination_number": 4.16, "oxygen_bond_angstrom": 1.872, "share_of_its_oxygens_on_Si": 0.64, "share_of_its_oxygens_on_Hf": 0.36}}, "Si_O_Si_bridges": 38, "oxygens_on_one_Si": 20, "O_O_bonds": 0}, "structure_from_the_learned_potentials": {"cell_angstrom": [10.5, 10.5, 28.0], "elements": "Si Si O O Si O Si O Si Si O O O O O O Si O O Si O O Si O O O O O Si O O O O Si O O Si Si O O Si O Si Si O O Si Si O O O O O O Si O O O O O O O Si O O Si O Si Si O O Si O O O Hf Hf O Hf Hf O Hf Hf O O O O O O Hf O O O O O O O O O Hf Hf O O O Hf Hf O O O Hf O O O O Hf O Hf O O Hf Hf O Hf Hf Hf Hf O O O O O Hf O Hf O O O O O Hf O O O Hf O O Al O O O Ga O Ga O O Al O O Ga Al Ga O Al O", "tags": "10101111000111100010000110110000000110011110001110101001110001100001000111221222111212212211122122212112111212222121112212112121112222112121112211111111111111111111", "positions_angstrom": [[3.91, 5.581, 15.911], [3.743, 7.962, 6.046], [9.207, 8.765, 10.402], [6.683, 7.696, 7.941], [10.438, 5.1, 10.853], [1.24, 7.926, 9.329], [8.1, 9.79, 11.049], [2.72, 5.642, 9.097], [7.82, 4.75, 7.1], [2.595, 2.684, 7.376], [5.491, 1.182, 6.213], [8.406, 1.592, 15.779], [9.355, 5.166, 17.082], [3.655, 8.465, 11.788], [6.753, 9.948, 10.127], [7.615, 5.301, 8.618], [2.109, 6.927, 8.356], [10.08, 1.79, 8.212], [6.029, 6.729, 10.359], [6.416, 6.373, 8.826], [4.412, 10.348, 8.175], [3.906, 3.559, 7.695], [4.159, 0.345, 6.638], [7.978, 5.341, 14.263], [4.011, 5.51, 12.415], [9.396, 4.462, 6.936], [8.92, 0.664, 11.439], [4.568, 0.758, 10.613], [6.806, 7.455, 6.33], [1.114, 6.364, 7.224], [6.284, 1.548, 8.709], [2.072, 2.208, 8.812], [2.573, 7.153, 5.194], [4.028, 4.717, 8.816], [5.128, 5.672, 8.163], [0.126, 3.693, 10.016], [10.092, 7.803, 9.413], [6.64, 1.864, 7.144], [7.368, 5.939, 6.074], [3.092, 0.732, 12.783], [10.479, 0.74, 11.965], [1.239, 5.586, 11.635], [9.509, 0.422, 16.015], [9.496, 8.738, 6.402], [3.752, 9.564, 5.746], [1.523, 3.654, 6.702], [4.602, 1.076, 12.196], [0.577, 2.25, 9.429], [4.223, 4.013, 10.279], [0.493, 5.216, 5.006], [9.259, 4.914, 11.977], [6.892, 3.44, 6.867], [0.362, 1.708, 13.204], [9.544, 8.254, 7.963], [1.056, 6.641, 5.632], [9.895, 6.256, 9.824], [7.896, 9.234, 12.611], [0.752, 1.163, 10.617], [3.296, 7.754, 7.611], [2.926, 1.389, 6.485], [8.011, 1.134, 6.746], [2.53, 3.639, 12.728], [3.944, 3.953, 11.882], [10.473, 7.84, 5.449], [5.292, 7.533, 5.714], [9.605, 1.288, 6.718], [10.063, 10.273, 6.336], [5.497, 0.31, 9.388], [0.107, 3.94, 5.998], [7.954, 8.522, 5.86], [10.096, 2.412, 5.61], [9.317, 5.648, 13.421], [5.914, 2.232, 19.333], [0.81, 7.302, 16.999], [1.935, 3.964, 21.177], [8.655, 0.463, 22.558], [2.388, 9.007, 13.142], [4.653, 7.469, 20.983], [3.408, 0.465, 22.568], [6.069, 2.215, 21.458], [0.365, 0.919, 16.902], [2.532, 8.483, 16.868], [2.056, 2.092, 17.331], [9.906, 3.967, 20.972], [8.53, 5.529, 19.4], [9.905, 0.466, 20.976], [4.704, 2.219, 22.934], [7.387, 8.137, 15.142], [4.654, 0.469, 20.98], [0.822, 5.715, 21.458], [0.681, 2.133, 19.254], [0.98, 3.776, 17.222], [5.947, 7.414, 17.575], [9.903, 7.466, 20.973], [1.934, 7.467, 21.178], [6.542, 4.035, 17.583], [9.952, 2.218, 22.932], [7.512, 9.216, 22.982], [7.512, 5.711, 22.987], [7.004, 8.992, 16.948], [6.069, 9.215, 21.46], [1.936, 7.247, 13.707], [8.913, 10.077, 17.31], [2.262, 2.216, 22.994], [10.122, 7.339, 18.815], [9.89, 0.598, 18.859], [3.255, 7.937, 18.559], [2.263, 9.216, 22.993], [5.589, 9.863, 15.593], [3.407, 7.466, 22.57], [7.184, 0.465, 21.167], [4.654, 3.973, 20.983], [1.934, 0.466, 21.18], [5.533, 9.199, 19.405], [0.821, 2.215, 21.462], [8.432, 7.669, 17.857], [4.801, 3.905, 18.789], [5.648, 5.788, 19.348], [9.953, 9.212, 22.933], [8.658, 7.462, 22.559], [7.045, 2.094, 17.175], [7.511, 2.213, 22.981], [4.801, 0.564, 18.795], [7.344, 5.881, 17.91], [0.82, 9.215, 21.461], [0.668, 5.424, 16.108], [7.184, 3.965, 21.168], [3.257, 0.027, 17.44], [5.677, 0.263, 13.033], [2.738, 1.845, 15.41], [7.181, 7.463, 21.174], [3.407, 3.965, 22.569], [9.953, 5.713, 22.929], [8.657, 3.963, 22.557], [0.651, 5.654, 19.324], [3.769, 4.785, 17.338], [4.704, 5.716, 22.944], [0.324, 9.229, 19.246], [2.261, 5.716, 22.989], [9.919, 4.036, 18.81], [5.076, 1.737, 16.726], [3.397, 2.349, 18.792], [4.706, 9.218, 22.939], [6.067, 5.713, 21.466], [0.41, 9.685, 12.489], [9.756, 9.91, 14.832], [4.092, 0.441, 15.769], [4.853, 2.696, 12.383], [3.612, 7.16, 16.035], [5.393, 5.408, 15.324], [6.3, 9.259, 13.863], [8.703, 2.29, 18.529], [4.842, 7.089, 11.706], [2.933, 9.636, 15.046], [6.652, 0.262, 17.942], [4.856, 7.549, 19.098], [9.609, 7.219, 13.377], [5.751, 7.564, 13.256], [2.098, 2.069, 13.639], [9.483, 8.898, 13.437], [6.601, 6.475, 14.47], [2.565, 5.06, 15.071], [2.057, 5.52, 13.21], [0.155, 5.051, 14.239]]}, "structure_after_r2SCAN": {"cell_angstrom": [10.5, 10.5, 28.0], "elements": "Si Si O O Si O Si O Si Si O O O O O O Si O O Si O O Si O O O O O Si O O O O Si O O Si Si O O Si O Si Si O O Si Si O O O O O O Si O O O O O O O Si O O Si O Si Si O O Si O O O Hf Hf O Hf Hf O Hf Hf O O O O O O Hf O O O O O O O O O Hf Hf O O O Hf Hf O O O Hf O O O O Hf O Hf O O Hf Hf O Hf Hf Hf Hf O O O O O Hf O Hf O O O O O Hf O O O Hf O O Al O O O Ga O Ga O O Al O O Ga Al Ga O Al O", "tags": "10101111000111100010000110110000000110011110001110101001110001100001000111221222111212212211122122212112111212222121112212112121112222112121112211111111111111111111", "positions_angstrom": [[3.995, 5.33, 15.49], [3.743, 7.962, 6.046], [9.147, 8.678, 10.381], [6.683, 7.696, 7.941], [10.359, 5.05, 10.695], [1.216, 7.891, 9.345], [8.046, 9.741, 10.92], [2.736, 5.648, 9.107], [7.82, 4.75, 7.1], [2.595, 2.684, 7.376], [5.491, 1.182, 6.213], [8.516, 1.158, 15.323], [9.506, 4.96, 16.686], [3.6, 8.374, 11.565], [6.753, 9.837, 9.956], [7.615, 5.301, 8.618], [2.109, 6.927, 8.356], [10.08, 1.79, 8.212], [6.054, 6.694, 10.361], [6.416, 6.373, 8.826], [4.412, 10.348, 8.175], [3.906, 3.559, 7.695], [4.159, 0.345, 6.638], [8.02, 5.195, 14.15], [3.872, 5.441, 12.273], [9.396, 4.462, 6.936], [8.836, 0.633, 11.275], [4.742, 0.649, 10.687], [6.806, 7.455, 6.33], [1.114, 6.364, 7.224], [6.284, 1.548, 8.709], [2.072, 2.208, 8.812], [2.573, 7.153, 5.194], [4.028, 4.717, 8.816], [5.128, 5.672, 8.163], [0.122, 3.71, 9.833], [10.069, 7.759, 9.388], [6.64, 1.864, 7.144], [7.368, 5.939, 6.074], [2.888, 0.651, 12.471], [10.378, 0.663, 11.845], [1.146, 5.606, 11.436], [9.662, 0.054, 15.636], [9.496, 8.738, 6.402], [3.752, 9.564, 5.746], [1.523, 3.654, 6.702], [4.46, 1.022, 12.21], [0.577, 2.249, 9.388], [4.281, 3.939, 10.223], [0.493, 5.216, 5.006], [9.207, 4.663, 11.794], [6.892, 3.44, 6.867], [0.227, 1.546, 13.16], [9.544, 8.254, 7.963], [1.056, 6.641, 5.632], [9.793, 6.219, 9.719], [7.782, 9.256, 12.501], [0.711, 1.19, 10.587], [3.296, 7.754, 7.611], [2.926, 1.389, 6.485], [8.011, 1.134, 6.746], [2.362, 3.532, 12.415], [3.859, 3.87, 11.784], [10.473, 7.84, 5.449], [5.292, 7.533, 5.714], [9.605, 1.288, 6.718], [10.063, 10.273, 6.336], [5.522, 0.277, 9.344], [0.107, 3.94, 5.998], [7.954, 8.522, 5.86], [10.096, 2.412, 5.61], [9.281, 5.468, 13.194], [6.091, 1.945, 18.855], [0.992, 7.066, 16.621], [2.148, 3.614, 20.687], [8.868, 0.113, 22.069], [2.277, 8.914, 12.854], [4.866, 7.119, 20.493], [3.621, 0.115, 22.078], [6.282, 1.865, 20.968], [0.496, 0.6, 16.488], [2.693, 8.277, 16.427], [2.196, 1.772, 16.963], [10.119, 3.618, 20.483], [8.66, 5.1, 18.984], [10.118, 0.116, 20.486], [4.917, 1.869, 22.445], [7.511, 7.966, 14.898], [4.867, 0.119, 20.491], [1.035, 5.365, 20.968], [0.87, 1.788, 18.804], [1.076, 3.461, 16.792], [6.089, 6.943, 17.051], [10.116, 7.117, 20.484], [2.147, 7.117, 20.688], [6.679, 3.74, 17.067], [10.165, 1.868, 22.443], [7.725, 8.866, 22.492], [7.724, 5.361, 22.498], [7.108, 8.69, 16.794], [6.282, 8.865, 20.97], [1.825, 7.182, 13.522], [9.07, 9.727, 16.945], [2.474, 1.866, 22.504], [10.316, 7.052, 18.368], [10.045, 0.274, 18.415], [3.477, 7.754, 18.11], [2.476, 8.866, 22.503], [5.564, 9.458, 15.552], [3.62, 7.116, 22.08], [7.397, 0.115, 20.677], [4.867, 3.623, 20.493], [2.147, 0.116, 20.69], [5.865, 8.8, 18.812], [1.034, 1.865, 20.972], [8.526, 7.385, 17.65], [4.97, 3.601, 18.303], [5.828, 5.443, 18.898], [10.166, 8.862, 22.443], [8.871, 7.112, 22.07], [7.217, 1.812, 16.719], [7.724, 1.863, 22.492], [4.959, 0.276, 18.28], [7.56, 5.531, 17.444], [1.033, 8.865, 20.972], [0.831, 5.188, 15.792], [7.397, 3.616, 20.678], [3.323, -0.163, 17.027], [5.252, 0.235, 13.414], [2.847, 1.695, 15.041], [7.394, 7.113, 20.685], [3.62, 3.615, 22.079], [10.166, 5.363, 22.44], [8.87, 3.613, 22.068], [0.835, 5.338, 18.847], [3.874, 4.543, 16.924], [4.917, 5.366, 22.455], [0.543, 8.92, 18.795], [2.474, 5.366, 22.499], [10.074, 3.711, 18.365], [5.241, 1.45, 16.302], [3.589, 2.055, 18.376], [4.919, 8.868, 22.449], [6.28, 5.363, 20.976], [0.304, 9.583, 12.199], [10.001, 9.462, 14.561], [4.258, 0.246, 15.235], [4.727, 2.628, 12.402], [3.744, 6.917, 15.602], [5.406, 5.079, 14.792], [6.272, 9.101, 13.801], [8.891, 1.993, 18.044], [4.769, 7.0, 11.605], [3.006, 9.466, 14.666], [6.878, 0.051, 17.594], [5.044, 7.178, 18.586], [9.454, 7.022, 12.905], [5.714, 7.467, 13.12], [1.981, 1.996, 13.405], [9.422, 8.677, 13.138], [6.62, 6.338, 14.265], [2.608, 4.851, 14.699], [1.975, 5.473, 12.968], [0.185, 4.963, 13.949]]}, "run_times": ["melt and quench of 2 cells with the learned potential PET-MAD, 64 runs (164 atoms): 2,013 to 5,082 s each on 4 vCPUs (AMD EPYC, Intel Xeon).", "r²SCAN relaxation, 128 runs (164 atoms): 107 to 628 s each on 16 vCPUs (AMD EPYC, Intel Xeon).", "HSE06 single point, 4 runs (164 atoms): 346 to 918 s each on 16 vCPUs (AMD EPYC, Intel Xeon)."]}